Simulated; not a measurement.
{"formula": "C13H14MnNO3", "space_group": "C2", "property": "Bader charges", "method": {"name": "r²SCAN+rVV10, with Bader's analysis of the density", "program": "our DFT code", "known_error": "In our tests on over 100 crystals, our DFT code's and VASP's mean charges of an element differed by 0.01 e in the median, and by about 0.3 e at most, in perchlorates, where our DFT code's match a calculation with all the electrons."}, "notes": ["Sites are numbered by element in the order of the structure's list, and are given only where an element's atoms differ by 0.05 e or more.", "A Bader charge is not an oxidation state: in a salt it's usually smaller, and in an alloy it also counts how the atoms share the space.", "Our own script averages the atoms' charges, and gives any maximum of the density on a bond between two like atoms of a non-metal or metalloid to those atoms.", "The remaining notes are on the crystal's structure and ground state.", "In a crystal of molecules, the gap in r²SCAN+rVV10 was typically 35 to 45% narrower than by G₀W₀ in our tests."], "structure": {"cell": {"a": 13.1, "b": 7.367, "c": 12.888, "beta": 111.41}, "sites": [["N", "4c", 0.1044, 0.0019, 0.3379], ["H", "4c", 0.0271, 0.5534, 0.1459], ["H", "4c", 0.0203, 0.3245, 0.3768], ["H", "4c", 0.0682, 0.7916, 0.5935], ["H", "4c", 0.0742, 0.2335, 0.239], ["H", "4c", 0.0957, 0.0349, 0.1755], ["H", "4c", 0.0942, 0.1301, 0.9095], ["H", "4c", 0.1131, 0.0573, 0.6819], ["H", "4c", 0.1105, 0.3296, 0.5187], ["H", "4c", 0.1624, 0.3602, 0.4108], ["H", "4c", 0.1694, 0.781, 0.2818], ["H", "4c", 0.1709, 0.7635, 0.4193], ["H", "4c", 0.1711, 0.4207, 0.8753], ["H", "4c", 0.2206, 0.1291, 0.8104], ["H", "4c", 0.2277, 0.5681, 0.7118], ["Mn", "4c", 0.1344, 0.7995, 0.8349], ["C", "4c", 0.0167, 0.7045, 0.2919], ["C", "4c", 0.0181, 0.5846, 0.801], ["C", "4c", 0.0555, 0.0885, 0.2298], ["C", "4c", 0.0671, 0.0681, 0.8274], ["C", "4c", 0.0671, 0.709, 0.6624], ["C", "4c", 0.1017, 0.2873, 0.435], ["C", "4c", 0.1222, 0.8068, 0.3349], ["C", "4c", 0.1215, 0.0855, 0.4371], ["C", "4c", 0.1231, 0.5148, 0.8127], ["C", "4c", 0.1297, 0.8132, 0.9686], ["C", "4c", 0.1412, 0.0649, 0.772], ["C", "4c", 0.1527, 0.5921, 0.7263], ["C", "4c", 0.2235, 0.3315, 0.1064], ["O", "4c", 0.1274, 0.8157, 0.0579], ["O", "4c", 0.1292, 0.3524, 0.0663], ["O", "4c", 0.1549, 0.0006, 0.5257]], "relaxed_in": "r²SCAN+rVV10", "starting_structure": "a measured one from the Crystallography Open Database"}, "values": {"mean_charges_e": {"N": -1.27, "H": 0.07, "Mn": 1.03, "C": 0.22, "O": -1.24}, "charges_of_unlike_sites_e": {"H1": 0.12, "H2": 0.05, "H3": 0.13, "H4": 0.05, "H5": 0.06, "H6": 0.05, "H7": 0.09, "H8": 0.04, "H9": 0.08, "H10": 0.05, "H11": 0.09, "H12": 0.1, "H13": 0.04, "H14": 0.09, "C1": -0.12, "C2": -0.15, "C3": 0.38, "C4": -0.14, "C5": -0.16, "C6": -0.06, "C7": 0.38, "C8": 1.49, "C9": -0.14, "C10": 0.9, "C11": -0.19, "C12": -0.15, "C13": 0.89}, "mean_basin_volumes_Å3": {"N": 10.7, "H": 6.1, "Mn": 8.8, "C": 9.4, "O": 18.9}}, "ground_state": {"method": "r²SCAN+rVV10", "program": "our DFT code", "energy_above_hull_meV_per_atom": 229, "magnetic_order": "none"}, "notes_on_the_results": {"notes": ["The basins leave out 2% of the cell, where the density is under 0.001 electrons per bohr³."]}, "run_times": {"this_property": ["Our DFT code, r²SCAN+rVV10 single point with Bader charges (64 atoms, 64 k-points): 83 s on 16 vCPUs (AMD EPYC)."]}}